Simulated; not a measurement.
{"formula": "Mg2FeO4", "space_group": "Fd-3m", "property": "relaxed structure and formation energy", "method": {"name": "r²SCAN+U (U = 2.5 eV on Fe)", "program": "dft", "known_error": "On oxides and halides with a U in our tests, it missed measured formation enthalpies by 0.03 eV per atom and volumes by 1% on average. Its competing phases and elements may have used any of our builds. Put on one zero, their energies agreed within 0.13 meV per atom in nine of ten, but about one magnetic run in fifty ended in another state."}, "notes": ["A learned potential took the relaxation's first steps, and DFT finished it. No distortion of lower symmetry was looked for, except any that an order of spins or orbitals brings, so the crystal may be unstable against one.", "The hull is built from a list of measured and predicted phases of these elements, in the same method. Most of those were relaxed by a learned potential and then loosely by DFT, which in a few left the potential's cell as it was.", "The energies of the metals with a U, and of O₂, F₂ and Cl₂, each have a shift that is fitted to measured formation enthalpies.", "The states at the Fermi level are averaged over about 0.1 eV.", "The formation energy is relative to hcp Mg, Fe's fitted energy and O₂'s fitted energy.", "The relaxed crystal is itself among the listed phases, one from the Materials Project.", "r²SCAN+U can choose the wrong magnetic order, or give one to a crystal that really has none."], "caution": "Some of these results are doubtful; see the notes after them.", "values": {"formation_energy_eV_per_atom": -2.214, "energy_above_hull_meV_per_atom": 147, "band_gap_eV": 0.0, "states_at_fermi_level_per_eV_per_atom": 0.57, "unenhanced_sommerfeld_coefficient_mJ_per_K2_per_mol_of_atoms": 1.35, "density_g_per_cm3": 3.83, "volume_Å3_per_atom": 10.43, "magnetic_order": "ferromagnetic", "kind_of_order_is_decided_in_this_method": true, "net_moment_μB_per_formula_unit": 4.0, "dimensions_of_bonding": 3, "is_polar": false, "nearest_neighbours_Å": {"Fe–O": 1.85, "Mg–O": 2.06}, "neighbours": {"Mg": "6 O at 2.06 Å [MgO₆ octahedron]", "Fe": "4 O at 1.85 Å [FeO₄ tetrahedron]", "O": "1 Fe at 1.85 Å and 3 Mg at 2.06 Å"}, "shortest_distances_of_other_pairs_Å": {"Mg–Mg": 2.96, "Mg–Fe": 3.47, "Fe–Fe": 3.62}, "lowest_mixture_of_other_formulas": [{"formula": "MgFe2O4", "space_group": "P4_122", "share_of_atoms": 0.5, "formation_energy_eV_per_atom": -2.111, "structure_is_from": "the Materials Project"}, {"formula": "MgO", "space_group": "Fm-3m", "share_of_atoms": 0.429, "formation_energy_eV_per_atom": -3.047, "structure_is_from": "the Materials Project"}, {"formula": "O2", "share_of_atoms": 0.071}], "energy_above_that_mixture_meV_per_atom": 147}, "structure": {"origin_choice": 2, "cell": {"a": 8.358}, "sites": [["Mg", "16c", 0, 0, 0], ["Fe", "8b", 0.375, 0.375, 0.375], ["O", "32e", 0.247, 0.247, 0.247]], "relaxed_in": "r²SCAN+U (U = 2.5 eV on Fe)", "before_relaxation": {"source": "a calculated one from the Alexandria database", "space_group": "Fd-3m", "origin_choice": 2, "cell": {"a": 8.488}, "sites": [["Mg", "16c", 0, 0, 0], ["Fe", "8b", 0.375, 0.375, 0.375], ["O", "32e", 0.2463, 0.2463, 0.2463]]}}, "notes_on_the_results": {"notes": ["Through its 6 O, Mg shares edges with 6 Mg, and corners with 6 Fe. Through its 4 O, Fe shares corners with 12 Mg.", "Another structure of this formula, one from Alexandria in space group Cmmm, lies 83 meV per atom below the crystal. That structure has a formation energy of −2.297 eV per atom and 10.2 Å³ per atom, and is listed with 7 atoms in its primitive cell. On its own mesh of k-points, that structure's gap is 1.9 eV in r²SCAN+U (a full calculation may find another magnetic order, and a gap that differs by about 1 eV).", "The Fe ions lie on a symmetry axis and, by a rough count from the net moment, may have their d level partly filled. Uniform strains that split it led to no clearly lower state, but no run started from a Jahn–Teller distortion that alternates from ion to ion. So r²SCAN+U could have missed a gap that needs such a distortion, or an order of the orbitals or charges.", "Occupations of the d shells' natural orbitals, out of 1 for each spin, with U = 2.5 eV on Fe: Fe, majority 0.99 × 2, 0.95 × 3 and minority 0.23 × 3, 0.14 × 2.", "The electrons with a U may settle in several states, and this is the lowest that a search found in this cell.", "The crystal comes out as a metal with its U, which suits insulators: a U favours moments, and an order of charges or orbitals that would open a gap can be missed."]}, "run_times": {"relaxation_and_ground_state": ["The learned potential PET-OMat, first guess at the structure, which DFT may not use (14 atoms): 10 s on 4 vCPUs (AMD EPYC).", "r²SCAN+U single point, 22 runs: from 9 s (14 atoms, 5×5×5 k-mesh, light settings) to 66 s (14 atoms, 9×9×9 k-mesh, spin-polarised) on 4 vCPUs (Intel Xeon), summing to 7.3 min.", "r²SCAN+U single point, 2 runs (spin-polarised, light settings): 6 s (28 atoms, 64 k-points) and 21 s (56 atoms, 32 k-points) on 16 vCPUs.", "r²SCAN+U search for the lowest filling of the orbitals, 2 runs (14 atoms, 16 k-points, spin-polarised, light settings): 8 to 9 s each on 4 vCPUs (Intel Xeon).", "r²SCAN+U relaxation, 2 runs (14 atoms, 7×7×7 k-mesh): 16 s (spin-polarised, 5 steps) and 17 s (6 steps) on 16 vCPUs (Intel Xeon).", "r²SCAN+U single point with band energies, 2 runs (14 atoms, 9×9×9 k-mesh, spin-polarised): 6 s (bands at 15 k-points) and 15 s (bands at 68 k-points) on 16 vCPUs.", "Together these used 53 vCPU-minutes."]}}